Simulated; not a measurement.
{"formula": "Na2NiCrF7", "space_group": "Imma", "property": "Bader charges", "method": {"name": "r²SCAN+U (U = 2.4 eV on Ni and 1 eV on Cr), with Bader's analysis of the density", "program": "our DFT code", "known_error": "In our tests on over 100 crystals, our DFT code's and VASP's mean charges of an element differed by 0.01 e in the median, and by about 0.3 e at most, in perchlorates, where our DFT code's match a calculation with all the electrons."}, "notes": ["A Bader charge is not an oxidation state: in a salt it's usually smaller, and in an alloy it also counts how the atoms share the space.", "Our own script averages the atoms' charges, and gives any maximum of the density on a bond between two like atoms of a non-metal or metalloid to those atoms.", "The remaining notes are on the crystal's structure and ground state.", "In our tests on five chlorides and bromides, the gap in r²SCAN with a U was up to 1.5 eV too narrow. We have tested no fluoride, whose gap may be several eV too narrow.", "r²SCAN+U can choose the wrong magnetic order, or give one to a crystal that really has none."], "caution": "The crystal's structure or ground state is in some doubt; see the notes after the results.", "structure": {"cell": {"a": 7.161, "b": 10.209, "c": 7.404}, "sites": [["Na", "4a", 0, 0, 0], ["Na", "4c", 0.25, 0.25, 0.25], ["Ni", "4d", 0.25, 0.25, 0.75], ["Cr", "4b", 0, 0, 0.5], ["F", "4e", 0, 0.25, 0.8576], ["F", "8h", 0, 0.0899, 0.2708], ["F", "16j", 0.1989, 0.1156, 0.5615]], "relaxed_in": "r²SCAN+U (U = 2.4 eV on Ni and 1 eV on Cr)", "starting_structure": "a measured one from the Crystallography Open Database"}, "values": {"mean_charges_e": {"Na": 0.92, "Ni": 1.51, "Cr": 2.06, "F": -0.77}, "mean_basin_volumes_Å3": {"Na": 8.9, "Ni": 8.6, "Cr": 7.5, "F": 14.5}}, "ground_state": {"method": "r²SCAN+U", "program": "our DFT code", "energy_above_hull_meV_per_atom": 2, "magnetic_order": "ferrimagnetic", "kind_of_order_is_decided_in_this_method": false}, "notes_on_the_results": {"notes": ["The remaining notes are on the crystal's structure and ground state.", "The magnetic order is undecided, since the lowest states are too close to rank with confidence."]}, "run_times": {"this_property": ["Our DFT code, r²SCAN+U single point with Bader charges (22 atoms, 192 k-points, spin-polarised): 34 s on 16 vCPUs (AMD EPYC)."]}}